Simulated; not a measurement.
{"formula": "Ca4Al2N", "space_group": "I4_1/amd", "property": "relaxed structure and formation energy", "method": {"name": "r²SCAN", "program": "dft", "known_error": "On alloys and other crystals with few anions or none in our tests, it missed measured formation enthalpies by 0.05 eV per atom and volumes by 1.5% on average. Its competing phases and elements may have used any of our builds. Put on one zero, their energies agreed within 0.13 meV per atom in nine of ten, but about one magnetic run in fifty ended in another state."}, "notes": ["A learned potential took the relaxation's first steps, and DFT finished it. No distortion of lower symmetry was looked for, except any that an order of spins or orbitals brings, so the crystal may be unstable against one.", "The hull is built from a list of measured and predicted phases of these elements, in the same method. Most of those were relaxed by a learned potential and then loosely by DFT, which in a few left the potential's cell as it was.", "The states at the Fermi level are averaged over about 0.1 eV.", "A label such as Ca1 counts that element's sites, in the structure's order.", "The formation energy is relative to fcc Ca, fcc Al and N₂ molecules.", "Our list of phases has no other structure of this formula, so none was compared."], "values": {"formation_energy_eV_per_atom": -0.575, "energy_above_hull_meV_per_atom": 0, "cohesive_energy_eV_per_atom": 3.48, "band_gap_eV": 0.0, "states_at_fermi_level_per_eV_per_atom": 0.27, "unenhanced_sommerfeld_coefficient_mJ_per_K2_per_mol_of_atoms": 0.63, "density_g_per_cm3": 2.27, "volume_Å3_per_atom": 23.9, "magnetic_order": "none", "dimensions_of_bonding": 3, "is_polar": false, "nearest_neighbours_Å": {"Ca–N": 2.35, "Al–Al": 2.97}, "neighbours": {"Ca1": "2 N at 2.41 Å (179° apart), 8 Ca (2 at 3.36, 2 at 3.38 and 4 at 3.41 Å) and 4 Al (2 at 3.63 and 2 at 3.65 Å)", "Ca2": "1 N at 2.35 Å, 6 Al (2 at 3.20 and 4 at 3.44 Å) and 6 Ca (2 at 3.36, 2 at 3.38 and 2 at 3.46 Å)", "Al": "2 Al at 2.97 Å and 10 Ca at 3.20 to 3.65 Å [cuboctahedron]", "N": "6 Ca (2 at 2.35 and 4 at 2.41 Å) [NCa₆ octahedron]"}, "lowest_mixture_of_other_formulas": [{"formula": "Ca8Al3", "space_group": "P-1", "share_of_atoms": 0.691, "formation_energy_eV_per_atom": -0.185, "structure_is_from": "the Materials Project"}, {"formula": "Ca3Al3N5", "space_group": "P-1", "share_of_atoms": 0.251, "formation_energy_eV_per_atom": -1.398, "structure_is_from": "the Materials Project"}, {"formula": "AlN", "space_group": "P6_3mc", "share_of_atoms": 0.057, "formation_energy_eV_per_atom": -1.631, "structure_is_from": "the Materials Project"}], "energy_above_that_mixture_meV_per_atom": -3}, "structure": {"origin_choice": 2, "cell": {"a": 4.829, "c": 28.691}, "sites": [["Ca", "8e", 0, 0.25, 0.1244], ["Ca", "8e", 0, 0.25, 0.7932], ["Al", "8e", 0, 0.25, 0.2801], ["N", "4a", 0, 0.75, 0.125]], "relaxed_in": "r²SCAN", "before_relaxation": {"source": "a calculated one, made by putting other elements into a structure from the Materials Project or the Crystallography Open Database and relaxing it with the learned potential PET-OMat", "space_group": "I4_1/amd", "origin_choice": 2, "cell": {"a": 4.865, "c": 28.51}, "sites": [["Ca", "8e", 0, 0.25, 0.1246], ["Ca", "8e", 0, 0.25, 0.7924], ["Al", "8e", 0, 0.25, 0.2805], ["N", "4a", 0, 0.75, 0.125]]}}, "notes_on_the_results": {"notes": ["The relaxed crystal is itself among the listed phases, one built by analogy with a form of Ca₄In₂N.", "No moments survive from a start with parallel spins.", "Its electrons could fill whole bands, but these overlap the next by at least 1.57 eV."]}, "run_times": {"relaxation_and_ground_state": ["The learned potential PET-MAD, first guess at the structure, which DFT may not use (14 atoms): 14 s on 4 vCPUs (AMD EPYC).", "r²SCAN single point, 4 runs (14 atoms): from 6 s (100 k-points, light settings) to 12 s (25 k-points, spin-polarised) on 4 vCPUs (AMD EPYC), summing to 38 s.", "r²SCAN relaxation (14 atoms, 128 k-points, 6 steps): 74 s on 4 vCPUs (AMD EPYC 7R43).", "r²SCAN single point with band energies (14 atoms, 128 k-points, bands at 91 k-points): 34 s on 4 vCPUs (Intel Xeon Platinum 8488C).", "Together these used 11 vCPU-minutes."]}}